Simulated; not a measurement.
{"formula": "CrPd4Au2", "space_group": "P1", "property": "altermagnetism and spin splitting", "method": {"name": "r²SCAN", "program": "dft", "known_error": "Its classing of a given order agreed with a second analysis for all 137 antiferromagnets in our tests, so it is as sure as the calculated order and structure."}, "notes": ["In the calculated order, spins are opposed in all of the Cr1–Cr2 pairs at 2.90 Å. An element's sites are numbered as they come in the structure. The real crystal's pattern can be another.", "The values leave out spin–orbit coupling.", "The remaining notes are on the crystal's structure and ground state.", "r²SCAN puts the magnetic metals Cr, Fe and Co too low in energy beside many of their compounds, so one that has been made can seem unstable, most of all where that element is among its competing phases.", "r²SCAN can give a metal moments that are too large, or that the real one lacks, and can choose the wrong order."], "structure": {"cell": {"a": 5.594, "b": 6.324, "c": 6.879, "alpha": 111.88, "beta": 91.1, "gamma": 103.12}, "sites": [["Cr", "1a", 0, 0, 0], ["Cr", "1a", 0.2911, 0.138, 0.702], ["Pd", "1a", 0.0756, 0.2769, 0.422], ["Pd", "1a", 0.2172, 0.8543, 0.2863], ["Pd", "1a", 0.3518, 0.4107, 0.1294], ["Pd", "1a", 0.577, 0.2802, 0.4262], ["Pd", "1a", 0.6459, 0.5633, 0.8539], ["Pd", "1a", 0.7933, 0.1352, 0.7135], ["Pd", "1a", 0.8603, 0.4196, 0.1401], ["Pd", "1a", 0.9401, 0.715, 0.5758], ["Au", "1a", 0.1401, 0.5613, 0.8556], ["Au", "1a", 0.4335, 0.7031, 0.565], ["Au", "1a", 0.4986, 0.9978, 0.9959], ["Au", "1a", 0.7211, 0.85, 0.2832]], "relaxed_in": "r²SCAN", "starting_structure": "a calculated one from the Alexandria database"}, "values": {"is_altermagnet": false, "largest_spin_moment_within_a_sphere_μB": 3.48}, "ground_state": {"method": "r²SCAN", "program": "dft", "energy_above_hull_meV_per_atom": 29, "magnetic_order": "antiferromagnetic"}, "notes_on_the_results": {"notes": ["It isn't an altermagnet, since a translation takes one spin's atoms to the other's, which makes the two spins' bands the same at every k-point. None of the orders that were searched is one."]}}